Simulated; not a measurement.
{"formula": "Bi2O2Se", "space_group": "C2/c", "property": "point defect", "of": {"defect": "Se vacancy"}, "method": {"name": "r²SCAN+rVV10 supercell at one k-point, searched from several starting structures in PBEsol, corrected for its size, and set against HSE06's band edges", "program": "VASP 6.6.1, with our DFT code for the band edges and the permittivity, and pydefect 0.10.1 for the correction", "known_error": "Seven anion vacancies' levels were 0.6 eV from measured ones on average; formation energies were 0.5 eV off for Schottky and Frenkel pairs, nearly all in halides, and a like calculation of neutral oxygen vacancies was 0.8 eV off."}, "notes": ["Charges from +2 to 0 were calculated, in a supercell of 50 atoms whose images lie 9.7 Å apart. There, at one mean-value k-point, away from Γ, VASP relaxed five defect structures with PBEsol, and then, with r²SCAN+rVV10, the best at each charge that the defect held. A relaxation stops, often at its first step in the second functional, once it is predicted to gain under 4 meV more in the first or 8 meV in the second, and that gain is counted. One that runs out of steps may have up to 50 meV left. The size correction (after Kumagai and Oba) uses a static permittivity of 26 to 99 by axis.", "The remaining notes are on the crystal's structure and ground state.", "Without spin–orbit coupling, the gap in r²SCAN+rVV10 of a compound of Pb, Bi or Po can be far wider than the real one, as it is in PbTe and Bi₂Te₃.", "With spin–orbit coupling a gap in r²SCAN+rVV10 is usually too narrow, so it needn't be nearer the real one than the gap without."], "caution": "Some of these results are doubtful; see the notes after them.", "values": {"host_band_gap_eV": 1.61, "stable_charges": [2, 1, 0], "further_charges_may_be_stable": true, "transition_levels": [{"charges": "+2/+1", "above_valence_band_eV": 1.6, "below_conduction_band_eV": 0.01, "kind": "shallow donor"}, {"charges": "+1/0", "above_valence_band_eV": 1.61, "below_conduction_band_eV": 0.0, "kind": "shallow donor"}], "formation_energy_with_fermi_level_at_valence_band_top_eV": {"+2": -1.74, "+1": -0.14, "0": 1.47}, "formation_energy_with_fermi_level_in_mid_gap_eV": -0.13, "growth_for_these_energies": {"favours_the_defect": "most", "chemical_potentials_from_elements_at_0_K_eV": {"Se": -0.74}, "in_equilibrium_with": ["the phases into which the crystal would decompose, in its place", "elemental Bi", "solid Bi₂O₃ from the Materials Project", "solid Bi₂OSe₂ from the Materials Project"]}, "opposite_growth": {"chemical_potentials_from_elements_at_0_K_eV": {"Se": -0.11}, "in_equilibrium_with": ["the phases into which the crystal would decompose, in its place", "solid Bi₂O₃ from the Materials Project", "solid Bi₂OSe₂ from the Materials Project", "solid Bi₂O₂(SeO₃) from the Materials Project"], "adds_to_formation_energy_eV": 0.63}}, "structure": {"cell": {"a": 9.985, "b": 6.789, "c": 6.963, "beta": 123.51}, "sites": [["Bi", "8f", 0.1355, 0.1845, 0.1679], ["O", "8f", 0.1146, 0.0965, 0.4808], ["Se", "4e", 0, 0.576, 0.25]], "relaxed_in": "r²SCAN+rVV10", "starting_structure": "a calculated one from the Alexandria database"}, "ground_state": {"method": "r²SCAN+rVV10", "program": "our DFT code", "energy_above_hull_meV_per_atom": 127, "magnetic_order": "none"}, "repeats": [{"of": "the study of a defect", "report": ["With r²SCAN+rVV10, our DFT code recomputed the charge states that are stable or nearly so, on VASP's structures, with its own PAW files and elemental energies. The conditions of growth, the permittivity and HSE06's shift of the band edges weren't recomputed. Our DFT code's orbitals weren't examined, so VASP's runs decide which states count, and which of them move with a band edge. VASP's values are in brackets. Counting from the valence-band top, it has (+2/+1) shallow, under 0.01 eV from the conduction-band bottom by a hydrogen-like model (shallow, under 0.01 eV from the conduction-band bottom by a hydrogen-like model); (+1/0) shallow, under 0.01 eV from the conduction-band bottom by a hydrogen-like model (shallow, under 0.01 eV from the conduction-band bottom by a hydrogen-like model). The defect's formation energy in mid-gap is −0.14 eV (−0.13 eV). A shallow level comes from our DFT code's own mass, but the search for a deeper state wasn't repeated.", "VASP finds no acceptor level, and the states that our DFT code repeated give none. A shallow level is a hydrogen-like estimate from our DFT code's own mass, and the search for a deeper state wasn't repeated."], "run_times": {"this_calculation": ["Our DFT code, r²SCAN+rVV10 single point, 2 runs (1 k-point): 18 s (49 atoms, charged cell) and 23 s (50 atoms) on 4 vCPUs (Intel Xeon).", "pydefect, finite-size charge corrections: 2 s on 4 vCPUs (AMD EPYC).", "Our DFT code, r²SCAN+rVV10 single point with band energies, 2 runs (10 atoms, 100 k-points): 14 s (bands at 4 k-points) and 17 s (bands at 26 k-points) on 4 vCPUs (Intel Xeon).", "Together these used 4.9 vCPU-minutes."]}}], "notes_on_the_results": {"notes": ["From another starting structure this defect rearranged the whole cell, so a lower form exists, its energies are upper limits, and its levels may be wrong.", "Aligned by the mean electrostatic potential, HSE06's valence-band top lies 0.26 eV below r²SCAN+rVV10's, and its conduction-band bottom 0.09 eV above r²SCAN+rVV10's, whose gap is 1.26 eV with the supercell's settings. These values leave out spin–orbit coupling, which narrows the ground state's gap by 0.18 eV. Unless it is said below, a deep level stays put while those edges move, so its depth changes by that edge's shift.", "The level (+2/+1) is shallow: no deeper state of its electron was found by a search that began in PBEsol, and a hydrogen-like model with a calculated band mass of 0.31 free-electron masses binds it by under 0.01 eV. The level (+1/0) is shallow: no deeper state of its electron was found by a search that began in PBEsol, and a hydrogen-like model with a calculated band mass of 0.31 free-electron masses binds it by under 0.01 eV.", "At a charge of +2, its 6 nearest Bi (at first 2.93 to 3.44 Å away) move by up to 0.2 Å outwards, and its 6 nearest O (at first 3.43 to 3.53 Å away) move by up to 0.2 Å inwards.", "These energies put the crystal 56 meV per atom above its competing phases of other formulas, so it is taken as level with them, which narrows the chemical potentials' range or fixes them.", "No run was made at a negative charge, since the search stops where PBEsol shows no level of the defect's own for more electrons, so such a state isn't ruled out.", "With the Fermi level at the valence-band top, O on Se's site and a distant vacancy of O together cost 0.9 eV less, so there this vacancy may turn into such a pair.", "O₂ is taken as no richer than at 1000 K and 1 bar, and all else is at 0 K. With the Fermi level less than 0.87 eV above the valence-band top its energy is below zero, so it would form until it had pushed the Fermi level back. No growth is in equilibrium with so unstable a crystal. Its own atoms' chemical potentials are on average 0.06 eV higher than those that are used, and one element's may be many times that, which would shift the formation energies, but not the levels.", "The remark that a lower form exists rests on a run at a charge of −2, beyond the charges that were calculated here. So a further charge may be stable, but that doesn't show a lower form at any of these.", "The remaining notes are on the crystal's structure and ground state.", "The crystal lies 127 meV per atom above another structure of this formula, one from the Materials Project in space group I4/mmm."]}, "run_times": {"this_property": ["Our DFT code, r²SCAN single point, 2 runs (10 atoms): 6 s (48 k-points) and 16 s (6×6×6 k-mesh) on 4 vCPUs (AMD EPYC).", "Our DFT code, r²SCAN single point with band energies, 3 runs (10 atoms, 48 k-points): from 7 s (bands at 48 k-points) to 12 s (bands at 98 k-points) on 4 vCPUs (AMD EPYC), summing to 26 s.", "Our DFT code, HSE06 single point with band energies (10 atoms, 80 k-points, bands at 8 k-points): 2.4 min on 16 vCPUs (AMD EPYC).", "Our DFT code, r²SCAN single point with band energies (10 atoms, 100 k-points, bands at 4 k-points): 19 s on 4 vCPUs (AMD EPYC).", "Our DFT code, r²SCAN DFPT Γ-point phonons, permittivity and Born charges with their ground state (10 atoms, 80 k-points, further k-points of its own for the field's response): 72 s on 16 vCPUs (AMD EPYC).", "pydefect, finite-size charge corrections, 4 runs: 2 to 3 s each on 4 vCPUs, summing to 10 s.", "Its runs, timed or not, include those on the perfect crystal, and any on an element, but not those behind its hull of competing phases."]}}